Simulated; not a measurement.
{"formula": "BaMg2RhIn", "space_group": "P4/mmm", "property": "Bader charges", "method": {"name": "r²SCAN, with Bader's analysis of the density", "program": "our DFT code", "known_error": "In our tests on over 100 crystals, our DFT code's and VASP's mean charges of an element differed by 0.01 e in the median, and by about 0.3 e at most, in perchlorates, where our DFT code's match a calculation with all the electrons."}, "notes": ["A Bader charge is not an oxidation state: in a salt it's usually smaller, and in an alloy it also counts how the atoms share the space.", "Our own script averages the atoms' charges, and gives any maximum of the density on a bond between two like atoms of a non-metal or metalloid to those atoms.", "Electrons between the atoms, as in an electride, count as an atom's unless the density has a maximum there."], "caution": "The crystal's structure or ground state is in some doubt; see the notes after the results.", "values": {"mean_charges_e": {"Ba": 1.07, "Mg": 1.22, "Rh": -3.2, "In": -0.33}, "mean_basin_volumes_Å3": {"Ba": 31.2, "Mg": 11.7, "Rh": 48.0, "In": 32.2}}, "structure": {"cell": {"a": 5.104, "c": 5.181}, "sites": [["Ba", "1a", 0, 0, 0], ["Mg", "2e", 0, 0.5, 0.5], ["Rh", "1d", 0.5, 0.5, 0.5], ["In", "1c", 0.5, 0.5, 0]], "relaxed_in": "r²SCAN", "starting_structure": "a calculated one from the Alexandria database"}, "ground_state": {"method": "r²SCAN", "program": "our DFT code", "energy_above_hull_meV_per_atom": 66, "magnetic_order": "ferromagnetic"}, "notes_on_the_results": {"notes": ["The remaining notes are on the crystal's structure and ground state.", "DFT often gives a metal weak moments that the real one lacks, so this one's may not be real."]}, "run_times": {"this_property": ["Our DFT code, r²SCAN single point with Bader charges (5 atoms, 640 k-points, spin-polarised): 51 s on 4 vCPUs (AMD EPYC)."]}}